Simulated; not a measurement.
{"series": "Core levels after a step on α-cristobalite SiO₂(101) with 4.9 single silanols per nm²: first MCl₃ binds at O–H and loses Cl as HCl; and in this step an H atom takes the grafted group's Cl, as HCl", "what_changes": "the central atom M", "about": "These values are gathered from the members' own records, and the series may have further members that aren't given here. A pair of members is compared in the methods that have both. The methods disagree on it if two put it in opposite orders, each by more than any stated margin, and it's otherwise too close to tell if one is within that margin. Signs are counted likewise. A percentage is null where the mean size is within the margin. Agreement between methods doesn't show that they're right.", "quantities": [{"quantity": "Cl 2p3/2 binding energy from the clean face's vacuum level, in eV", "methods_and_checks": ["Plane-wave PAW DFT in VASP 6.6.1, as the difference of total energies with and without a core hole, corrected on a surface for the hole's periodic images. Each functional takes the same structure, which r²SCAN+rVV10 in our DFT code relaxed, mostly from a learned potential's proposal. Each element's binding energies are tied to one measured line, so the functionals' agreement on their size shows little, and it's their changes between members that test them. The runs have a frozen core, and on our test molecules r²SCAN's 2p shifts of Al, Si, P and S were on average 6 to 7% larger than all-electron PySCF's, by up to 0.6 eV, and some metals' were off by as large a share or more. A small shift whose initial- and final-state parts nearly cancel can be off by a larger one. A member with unlike atoms of an element gives the sort that its note names. Unless the quantity names an element, that atom can be of another element from one member to the next, as the one that binds comes first. Outside metals each face has its own zero, its vacuum level, so a change of binding energy between faces includes that of their potentials, and spectra wouldn't show it as it stands. Members can differ in their site and coverage, and their own records have the known errors."], "members": [{"member": "Ga", "note": "2p3/2 of Cl in ClGa, bonded to Ga; its sort is unchecked against measurements", "r²SCAN": 204.75, "HSE06": 204.75, "PBEsol": 204.78}, {"member": "Sb", "note": "2p3/2 of Cl in ClSb, bonded to Sb; its own record has a doubt; its sort is unchecked against measurements. Its energy was slow to settle, probably as electrons drifted into a level that the hole pulls down, so every functional's value may include some or all of that transfer.", "r²SCAN": 204.89, "HSE06": 204.88, "PBEsol": 204.94}], "agreement": {"margin": 0.1, "all methods": {"on_each_member's_sign": {"agree": 2, "disagree": 0}, "on_each_pair's_order": {"agree": 1, "disagree": 0}}, "HSE06 against r²SCAN": {"on_each_member's_sign": {"agree": 2, "disagree": 0}, "on_each_pair's_order": {"agree": 1, "disagree": 0}, "mean_difference": -0.005, "mean_absolute_difference_as_percent_of_the_mean_size": 0.0, "mean_absolute_difference_in_changes_between_members_as_percent_of_their_mean_size": 7.1}, "PBEsol against r²SCAN": {"on_each_member's_sign": {"agree": 2, "disagree": 0}, "on_each_pair's_order": {"agree": 1, "disagree": 0}, "mean_difference": 0.04, "mean_absolute_difference_as_percent_of_the_mean_size": 0.0, "mean_absolute_difference_in_changes_between_members_as_percent_of_their_mean_size": 14.3}}}, {"quantity": "shift from the substrate's own line, of a surface atom that the species has changed, in eV", "methods_and_checks": ["Plane-wave PAW DFT in VASP 6.6.1, as the difference of total energies with and without a core hole, corrected on a surface for the hole's periodic images. Each functional takes the same structure, which r²SCAN+rVV10 in our DFT code relaxed, mostly from a learned potential's proposal. Each element's binding energies are tied to one measured line, so the functionals' agreement on their size shows little, and it's their changes between members that test them. The runs have a frozen core, and on our test molecules r²SCAN's 2p shifts of Al, Si, P and S were on average 6 to 7% larger than all-electron PySCF's, by up to 0.6 eV, and some metals' were off by as large a share or more. A small shift whose initial- and final-state parts nearly cancel can be off by a larger one. A member with unlike atoms of an element gives the sort that its note names. Unless the quantity names an element, that atom can be of another element from one member to the next, as the one that binds comes first. Outside metals each face has its own zero, its vacuum level, so a change of binding energy between faces includes that of their potentials, and spectra wouldn't show it as it stands. Members can differ in their site and coverage, and their own records have the known errors."], "members": [{"member": "Ga", "note": "1s of surface O bonded to Si, and to Ga of the species; its sort is unchecked against measurements", "r²SCAN": -1.22, "HSE06": -1.23, "PBEsol": -1.13}, {"member": "Sb", "note": "1s of surface O bonded to Si, and to Sb of the species; its own record has a doubt; its sort is unchecked against measurements. Its energy was slow to settle, probably as electrons drifted into a level that the hole pulls down, so every functional's value may include some or all of that transfer.", "HSE06": -0.88, "PBEsol": -0.72}]}]}